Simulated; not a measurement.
{"material": "Pd₃Sn with Pb on 2 of 5 Sn sites", "family": "alloyed compounds of solder joints and wire bonds", "design": {"compound": "Pd3Sn", "pad_additive": "none", "pad_percent": 30, "solder_additive": "Pb", "solder_percent": 40}, "formula": "Pd15Sn3Pb2", "started_from": "a measured structure of the plain compound (Shelton et al., The Canadian Mineralogist 19, 599, 1981; Crystallography Open Database 9004160)", "space_group_of_that_start": "Pm-3m", "method": "r²SCAN, at 0 K, with the cell and atoms relaxed and without spin–orbit coupling", "check_against_measurements": {"summary": "For plain compounds the change of volume passed its check against diffraction, where differences between two missed by 1.6 percentage points (root mean square, 106 crystals), or 2.1 for those of Fe and Co (19). So did an additive's effect on it in alloys without Fe or Co, missing by 0.8 in 10 series. The heat was compared with calorimetry on 52 crystals, and on 11 additions, whose effects it missed by 3.7 kJ for each mole of atoms, against a bar of 2.5, and the energy above rivals is unchecked.", "properties": {"change of volume": {"bar": "missed, with an error in an additive's effect of 1.01 percentage points in alloys with Fe or Co, the only ones that missed, against a bar of 1 and 1.7 for predicting no change", "least_change_taken_as_resolved": "2.2 percentage points"}, "heat of reaction": {"bar": "missed, with an error in a change of 11 kJ for each mole of atoms, against a bar of 8 and 27 for predicting no change", "least_change_taken_as_resolved": "11.1 kJ/mol of atoms"}}}, "warnings": "The compound is in the lowest of the ordered structures that were tried, which isn't always the one that is known, and it may form only when hot or under pressure. Most measured compounds of Cu, Ni, Fe and Co give out more heat than is calculated, so a positive heat needn't mean that one doesn't form. The rivals are the elements and a list of binary compounds, calculated in the same way, with no solid solutions or ternary compounds. Phonons aren't tested.", "volume_change_on_forming_from_the_solid_elements_percent": -11.28, "heat_of_formation_kJ_per_mole_of_atoms": -43.86, "energy_above_its_rivals_kJ_per_mole_of_atoms": 0.09, "rivals_lowest_mixture_by_shares_of_the_atoms": {"Pd3Pb": 0.4, "Pd3Sn": 0.6}, "largest_move_of_an_atom_on_relaxing_angstrom": 0.06, "largest_strain_of_the_cells_shape_percent": 0.0, "passes_the_test_of_stability": true, "test_of_stability": "On relaxing, no atom moves by over 0.6 Å and the cell's shape strains by at most 12%. The crystal also lies at most 5 kJ for each mole of atoms above its rivals, or, if the compound without additives already lies above its own rivals, at most 5 kJ more than that.", "volume_cubic_angstrom_per_atom": 16.363, "density_g_per_cm3": 12.01, "structure_before_relaxing": {"cell_angstrom": [[8.5607, -2.8536, 0.0], [8.5607, 2.8536, 0.0], [-1.9024, 0.0, 6.7259]], "symbols": ["Pd", "Pd", "Pd", "Pb", "Pd", "Pd", "Pd", "Sn", "Pd", "Pd", "Pd", "Pb", "Pd", "Pd", "Pd", "Sn", "Pd", "Pd", "Pd", "Sn"], "fractional_positions": [[0.7, 0.2, 0.8], [0.6, 0.1, 0.4], [0.3, 0.3, 0.7], [0.8, 0.8, 0.7], [0.9, 0.4, 0.6], [0.8, 0.3, 0.2], [0.5, 0.5, 0.5], [0.0, 0.0, 0.5], [0.1, 0.6, 0.4], [0.0, 0.5, 0.0], [0.7, 0.7, 0.3], [0.2, 0.2, 0.3], [0.3, 0.8, 0.2], [0.2, 0.7, 0.8], [0.9, 0.9, 0.1], [0.4, 0.4, 0.1], [0.5, 0.0, 0.0], [0.4, 0.9, 0.6], [0.1, 0.1, 0.9], [0.6, 0.6, 0.9]]}, "structure_after_relaxing": {"cell_angstrom": [[8.5506, -2.8498, -0.0015], [8.5506, 2.8498, -0.0015], [-1.9013, -0.0, 6.7154]], "symbols": ["Pd", "Pd", "Pd", "Pb", "Pd", "Pd", "Pd", "Sn", "Pd", "Pd", "Pd", "Pb", "Pd", "Pd", "Pd", "Sn", "Pd", "Pd", "Pd", "Sn"], "fractional_positions": [[0.70012, 0.20462, 0.80025], [0.60271, 0.10306, 0.39662], [0.30164, 0.30164, 0.70416], [0.80011, 0.80011, 0.6966], [0.89694, 0.39729, 0.60338], [0.79538, 0.29988, 0.19975], [0.5, 0.5, 0.5], [-0.0, 0.0, 0.5], [0.10306, 0.60271, 0.39662], [-0.0, 0.5, 0.0], [0.69836, 0.69836, 0.29584], [0.19989, 0.19989, 0.3034], [0.29988, 0.79538, 0.19975], [0.20462, 0.70012, 0.80025], [0.90073, 0.90073, 0.10011], [0.39964, 0.39964, 0.09747], [0.5, 0.0, 0.0], [0.39729, 0.89694, 0.60338], [0.09927, 0.09927, 0.89989], [0.60036, 0.60036, 0.90253]]}, "additives_sites": "One ordered arrangement, the lowest that the learned potential PET-MAD found on relaxing candidates. It also gave the starting volume.", "unused_percentage": "Where the design's additive is \"none\", nothing is added, and the percentage beside it has no effect.", "run_times": ["search of arrangements with the learned potential PET-MAD (20 atoms): 41 s on 16 vCPUs (AMD EPYC).", "r²SCAN relaxation of the cell, 2 runs (20 atoms): 234 to 347 s each on 16 vCPUs (Intel Xeon).", "r²SCAN bands in the DFT code (20 atoms): 83 s on 16 vCPUs (Intel Xeon)."]}